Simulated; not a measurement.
{"formula": "TiCrRhGa", "space_group": "F-43m", "property": "Bader charges", "method": {"name": "r²SCAN, with Bader's analysis of the density", "program": "our DFT code", "known_error": "In our tests on over 100 crystals, our DFT code's and VASP's mean charges of an element differed by 0.01 e in the median, and by about 0.3 e at most, in perchlorates, where our DFT code's match a calculation with all the electrons."}, "notes": ["A Bader charge is not an oxidation state: in a salt it's usually smaller, and in an alloy it also counts how the atoms share the space.", "Our own script averages the atoms' charges, and gives any maximum of the density on a bond between two like atoms of a non-metal or metalloid to those atoms.", "Electrons between the atoms, as in an electride, count as an atom's unless the density has a maximum there.", "The remaining notes are on the crystal's structure and ground state.", "r²SCAN puts the magnetic metals Cr, Fe and Co too low in energy beside many of their compounds, so one that has been made can seem unstable, most of all where that element is among its competing phases.", "r²SCAN can give a metal moments that are too large, or that the real one lacks, and can choose the wrong order."], "structure": {"cell": {"a": 6.141}, "sites": [["Ti", "4a", 0, 0, 0], ["Cr", "4c", 0.25, 0.25, 0.25], ["Rh", "4d", 0.75, 0.75, 0.75], ["Ga", "4b", 0.5, 0.5, 0.5]], "relaxed_in": "r²SCAN", "starting_structure": "a calculated one from the Open Quantum Materials Database"}, "values": {"mean_charges_e": {"Ti": 1.29, "Cr": 0.34, "Rh": -1.44, "Ga": -0.19}, "mean_basin_volumes_Å3": {"Ti": 10.2, "Cr": 12.9, "Rh": 20.1, "Ga": 14.7}}, "ground_state": {"method": "r²SCAN", "program": "our DFT code", "energy_above_hull_meV_per_atom": 85, "magnetic_order": "ferromagnetic"}, "run_times": {"this_property": ["Our DFT code, r²SCAN single point with Bader charges (4 atoms, 16×16×16 k-mesh, spin-polarised): 88 s on 4 vCPUs (Intel Xeon)."]}}